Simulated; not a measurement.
{"formula": "HfTiSn", "space_group": "P6_3/mmc", "property": "optical response and colour of a metal", "method": {"name": "r²SCAN", "program": "dft", "known_error": "In our tests on 21 metals, its reflectance near 633 nm missed the measured one by 4 percentage points in the median, but by 19 to 28 in copper, TiN and AuAl₂, and in an earlier test by 38 in VN."}, "notes": ["The spectrum is that of independent particles, without local fields or spin–orbit coupling. The free electrons' damping isn't calculated, but taken as 0.1 eV. The transitions between bands are smeared by 0.1 eV, and their lifetimes, which would smooth peaks and dips, are left out.", "A reflectance is a flat surface's at normal incidence, and the colour is that of its mirror reflection in daylight. They and ε are means over polarisations. The film is free-standing and has that mean ε, and the sunlight is AM1.5G. The sphere is far smaller than the wavelength, and a value for a range is a mean over photon energy. The dip is the lowest clear local minimum from 390 to 750 nm, and its place is only rough.", "These are the figures of the magnetic order that is given, and can change much with that order. The plasma energy and colour can be far off if the moments are false.", "The lowest plasmon is taken as the first energy at which ε₁ rises through zero with an ε₂ under 2, or under 5 if that zero is sharp. The strongest peak of energy loss can lie far higher. Over 8 eV ε₁ often grazes zero, so the plasmon can be many eV wide, and another zero could have counted. Its energy hasn't been tested against measurement."], "caution": "The crystal's structure or ground state is in some doubt; see the notes after the results.", "structure": {"cell": {"a": 4.827, "c": 5.838}, "sites": [["Hf", "2a", 0, 0, 0], ["Ti", "2c", "1/3", "2/3", 0.25], ["Sn", "2d", "1/3", "2/3", 0.75]], "relaxed_in": "r²SCAN", "starting_structure": "a calculated one from the Alexandria database"}, "values": {"unscreened_plasma_energy_of_free_electrons_eV": 1.55, "least_unscreened_plasma_energy_over_polarisations_eV": 1.22, "polarisation_of_plasmon_and_onset": "along c", "lowest_plasmon_eV": 16.22, "interband_onset_eV": null, "reflectance_percent": {"450 nm": 50, "550 nm": 48, "633 nm": 49, "650 nm": 49}, "permittivity_at_633_nm": {"ε1": 1.8, "ε2": 16}, "dip_in_reflectance": {"wavelength_nm": 400, "reflectance_percent": 41}, "interband_ε2": {"0.5 eV": 88, "0.75 eV": 58, "1 eV": 40, "1.25 eV": 32, "1.5 eV": 27, "2 eV": 16, "3 eV": 12, "5 eV": 11}, "colour_CIELAB": {"L*": 75, "a*": -1, "b*": -1, "C*": 2}, "sunlight_absorbed_by_an_opaque_piece_percent": 44, "daylight_through_a_10_nm_film_percent": 26, "width_of_hyperbolic_range_eV": 0.0, "absorption_of_a_small_sphere_in_water_um2_per_um3": {"400 to 700 nm": 16, "700 to 1350 nm": 5.3}, "mean_interband_ε2_from_800_to_2500_nm": 46}, "ground_state": {"method": "r²SCAN", "program": "dft", "energy_above_hull_meV_per_atom": 52, "magnetic_order": "antiferromagnetic", "kind_of_order_is_decided_in_this_method": false}, "notes_on_the_results": {"notes": ["The free electrons' plasma energy is 1.55 eV (1.2 across c and 2.1 along c). The plasmon is given for light polarised along c, where the crystal conducts best. That polarisation's ε₁ first rises through zero at 1.76 eV, but with an ε₂ of 16 that is too damped to count as a plasmon. The lowest zero that is sharp, or has little loss, is the plasmon at 16.22 eV.", "Up to 8 eV, the mean ε₂ of the transitions between bands has a local peak of 12 at 5.8 eV. For light polarised along c, the ε₂ of the transitions between bands is already over 1 at 0.3 eV, the lowest energy that is looked at, so no onset is given. A clear window, in which it stays under 1 just above the plasmon, is looked for only where the plasmon lies under 5 eV.", "At 633 nm, depending on the polarisation, it reflects 49% across c and 47% along c, a contrast of 3 points by the unrounded values.", "Between 0.5 and 5 eV, a small sphere of it in water absorbs with its most prominent peak at 4.24 eV, where its cross-section for each volume is 43 μm² per μm³ and ε is 0.70 + 8.1i for the polarisation that absorbs most. The sphere's plasmon needs ε₁ near −3.5 and a small ε₂.", "From 0.3 eV, the lowest energy that is looked at, to 1.40 eV, ε₁ is negative for one polarisation and positive for another, and that is the widest of several such stretches. But to count as hyperbolic it has to be larger in size than ε₂ in both, and no such range is 0.05 eV wide. Within that stretch it comes nearest at 1.00 eV, where ε is 12 + 41i across c and −22 + 37i along c.", "The remaining notes are on the crystal's structure and ground state.", "The magnetic order is undecided, since the lowest states are too close to rank with confidence. Only some starts reach its moments, and DFT often gives such a metal moments that the real one lacks, so this one's may not be real."]}, "run_times": {"this_property": ["r²SCAN single point with independent-particle optics (6 atoms, 900 k-points, 108 bands, k·p interpolation between the k-points, spin-polarised): 2.3 min on 4 vCPUs (AMD EPYC)."]}}